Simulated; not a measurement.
{"formula": "VO(PO4)", "space_group": "P4_2/mbc", "property": "Bader charges", "method": {"name": "r²SCAN, with Bader's analysis of the density", "program": "our DFT code", "known_error": "In our tests on over 100 crystals, our DFT code's and VASP's mean charges of an element differed by 0.01 e in the median, and by about 0.3 e at most, in perchlorates, where our DFT code's match a calculation with all the electrons."}, "notes": ["Sites are numbered by element in the order of the structure's list, and are given only where an element's atoms differ by 0.05 e or more.", "A Bader charge is not an oxidation state: in a salt it's usually smaller, and in an alloy it also counts how the atoms share the space.", "Our own script averages the atoms' charges, and gives any maximum of the density on a bond between two like atoms of a non-metal or metalloid to those atoms.", "The remaining notes are on the crystal's structure and ground state.", "In our tests on thirteen oxides of pentavalent V, the gap in r²SCAN was from 13% narrower than the measured one to 30% wider, and more often wider."], "values": {"mean_charges_e": {"V": 2.37, "P": 3.91, "O": -1.26}, "charges_of_unlike_sites_e": {"O1": -0.67, "O2": -1.4, "O3": -1.4}, "mean_basin_volumes_Å3": {"V": 7.0, "P": 2.7, "O": 15.9}}, "structure": {"cell": {"a": 9.094, "c": 8.648}, "sites": [["V", "8h", 0.092, 0.2492, 0], ["P", "4b", 0, 0, 0.25], ["P", "4d", 0, 0.5, 0.25], ["O", "8h", 0.2528, 0.3092, 0], ["O", "16i", 0.0042, 0.6378, 0.149], ["O", "16i", 0.0968, 0.0992, 0.1495]], "relaxed_in": "r²SCAN", "starting_structure": "a calculated one from the Materials Project"}, "ground_state": {"method": "r²SCAN", "program": "our DFT code", "energy_above_hull_meV_per_atom": 11, "magnetic_order": "none"}, "notes_on_the_results": {"notes": ["The remaining notes are on the crystal's structure and ground state.", "The crystal lies 11 meV per atom above another structure of this formula, a measured one (COD 1526138) in space group Pnma."]}, "run_times": {"this_property": ["Our DFT code, r²SCAN single point with Bader charges (56 atoms, 54 k-points): 48 s on 16 vCPUs (AMD EPYC)."]}}